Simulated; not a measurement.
{"formula": "Ba2Zn7F18", "space_group": "P-1", "property": "electronic permittivity and Born charges", "method": {"name": "HSE06 perturbation theory, with the ions held, on the structure from r²SCAN", "program": "dft", "known_error": "In our tests of HSE06 on 19 crystals without moments, the electronic permittivity was typically 2% from the measured one, and at worst 35% too low."}, "notes": ["The indices and the reflectance, at normal incidence, hold well below the gap and above the vibrations, and the polarisability is by Clausius and Mossotti's relation. A single permittivity is a mean over directions, and the single index and the reflectance follow from the mean electronic permittivity. The principal indices are listed lowest first, and the birefringence is their spread.", "Tensors have x along a and y in the plane of a and b, and a Born tensor is that of the atom at its site's listed position, with a row for each direction of the field. An element's sites are numbered in the structure's order.", "The structure's stability wasn't tested in HSE06.", "The remaining notes are on the crystal's structure and ground state.", "The gap of a halide in r²SCAN is typically 25 to 35% too narrow, by our tests."], "values": {"electronic_permittivity": 2.34, "refractive_index": 1.53, "principal_refractive_indices": [1.522, 1.53, 1.537], "birefringence": 0.015, "reflectance_below_the_gap": 0.044, "electronic_polarisability_Å3_per_formula_unit": 25.1, "electronic_permittivity_tensor": [[2.35, 0.01, -0.02], [0.01, 2.33, 0.01], [-0.02, 0.01, 2.34]], "born_charges_e": [{"site": "Ba", "mean": 2.67, "tensor": [[2.69, 0.01, 0.04], [0.03, 2.64, 0.07], [0.05, 0.06, 2.68]]}, {"site": "Zn1", "mean": 2.29, "tensor": [[2.24, -0.1, -0.09], [-0.14, 2.34, 0.05], [-0.18, -0.1, 2.3]]}, {"site": "Zn2", "mean": 2.22, "tensor": [[2.32, 0.08, -0.14], [0.03, 2.15, 0.02], [-0.09, 0.05, 2.2]]}, {"site": "Zn3", "mean": 2.29, "tensor": [[2.26, -0.03, 0.02], [-0.01, 2.31, -0.03], [-0.01, -0.04, 2.29]]}, {"site": "Zn4", "mean": 2.25, "tensor": [[2.26, 0.03, -0.07], [0.05, 2.28, 0], [-0.07, 0.08, 2.22]]}, {"site": "F1", "mean": -1.19, "tensor": [[-1.0, 0.02, 0.05], [0.03, -1.39, 0.2], [0.05, 0.21, -1.17]]}, {"site": "F2", "mean": -1.17, "tensor": [[-1.42, -0.18, -0.12], [-0.18, -0.88, -0.22], [-0.12, -0.22, -1.22]]}, {"site": "F3", "mean": -1.19, "tensor": [[-1.07, 0.14, 0.02], [0.12, -1.43, 0.08], [0.03, 0.05, -1.07]]}, {"site": "F4", "mean": -1.13, "tensor": [[-1.1, -0.15, -0.09], [-0.15, -0.87, -0.23], [-0.09, -0.22, -1.42]]}, {"site": "F5", "mean": -1.2, "tensor": [[-1.32, -0.07, 0.08], [-0.08, -1.09, 0], [0.07, 0.04, -1.19]]}, {"site": "F6", "mean": -1.2, "tensor": [[-1.05, 0.14, 0.06], [0.17, -1.38, 0.17], [0.05, 0.16, -1.16]]}, {"site": "F7", "mean": -1.16, "tensor": [[-1.03, -0.04, 0.06], [-0.05, -1.19, 0.05], [0.08, 0.02, -1.27]]}, {"site": "F8", "mean": -1.17, "tensor": [[-1.21, -0.05, 0.03], [-0.05, -1.11, 0.08], [0.03, 0.08, -1.2]]}, {"site": "F9", "mean": -1.17, "tensor": [[-1.44, 0.16, 0.09], [0.17, -1.21, -0.21], [0.1, -0.2, -0.85]]}]}, "structure": {"cell": {"a": 7.015, "b": 7.298, "c": 7.484, "alpha": 94.25, "beta": 92.98, "gamma": 116.28}, "sites": [["Ba", "2i", 0.3152, 0.689, 0.1316], ["Zn", "1a", 0, 0, 0], ["Zn", "2i", 0.1792, 0.3804, 0.6941], ["Zn", "2i", 0.1913, 0.8717, 0.6794], ["Zn", "2i", 0.391, 0.2693, 0.3773], ["F", "2i", 0.0803, 0.283, 0.9299], ["F", "2i", 0.0925, 0.126, 0.263], ["F", "2i", 0.101, 0.6048, 0.7832], ["F", "2i", 0.1107, 0.7736, 0.4244], ["F", "2i", 0.2835, 0.0093, 0.9442], ["F", "2i", 0.2994, 0.1769, 0.6227], ["F", "2i", 0.3194, 0.5119, 0.4726], ["F", "2i", 0.4797, 0.561, 0.8233], ["F", "2i", 0.4982, 0.9264, 0.6838]], "relaxed_in": "r²SCAN", "starting_structure": "a measured one from the Crystallography Open Database"}, "ground_state": {"method": "r²SCAN", "program": "dft", "energy_above_hull_meV_per_atom": 0, "magnetic_order": "none"}, "run_times": {"this_property": ["HSE06 single point (27 atoms, 8 k-points): 15 s on 16 vCPUs (AMD EPYC).", "HSE06 DFPT permittivity and Born charges with their ground state (27 atoms, 8 k-points, further k-points of its own for the field's response): 2.7 min on 16 vCPUs (AMD EPYC).", "Together these used 47 vCPU-minutes."]}}